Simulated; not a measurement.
{"material": "amorphous In₅₆Zn₂₀Mg₁₉Ga₅ oxide", "nominal_atomic_percent": {"Ga": 2.17, "In": 24.3, "Mg": 8.24, "O": 56.62, "Zn": 8.68}, "how_its_cells_were_made": "The learned potential PET-MAD-S 1.6 cooled 6 melts of about 100 atoms (starting temperature 3100 to 3400 K) at 69 to 220 K/ps, with its pressure corrected to DFT's, to 45% of their starting temperature, and then to 300 K in a few ps. VASP, in r²SCAN+rVV10 without spin, then relaxed each glass's atoms and volume at 0 K. Springs kept the hot anions from pairing. So fast a quench leaves more disorder than a real glass has, and the composition may really crystallise or unmix.", "cell": "Number 3 of 6. One cell's values scatter about the glass's.", "atoms_in_the_cell": {"Ga": 2, "In": 24, "Mg": 8, "O": 56, "Zn": 9}, "structure": {"method": "A learned potential's quench, last relaxed in r²SCAN+rVV10 by our DFT code.", "cubic_cell_side_angstrom": 10.855, "positions_angstrom": {"Ga": [[5.47, 7.77, 7.07], [9.98, 9.9, 1.83]], "In": [[4.21, 4.81, 10.83], [1.15, 10.65, 10.02], [9.33, 1.79, 0.54], [7.96, 4.79, 0.47], [1.99, 7.5, 0.52], [5.24, 2.14, 5.94], [2.11, 5.91, 3.27], [5.0, 7.04, 1.92], [6.82, 4.52, 7.48], [7.0, 9.63, 2.24], [3.55, 5.2, 6.59], [7.91, 10.21, 9.81], [9.84, 6.9, 1.86], [1.92, 2.91, 4.42], [9.8, 0.89, 4.47], [4.39, 10.78, 3.85], [9.85, 7.42, 9.13], [7.11, 1.86, 2.69], [4.34, 10.59, 0.4], [3.04, 2.55, 9.0], [5.92, 7.46, 9.87], [1.7, 9.23, 3.18], [2.28, 8.04, 5.97], [10.56, 10.02, 7.45]], "Mg": [[4.81, 4.28, 3.69], [5.05, 10.76, 7.92], [7.32, 10.17, 5.51], [6.61, 2.32, 9.67], [1.38, 5.46, 8.68], [9.58, 3.91, 8.96], [7.55, 4.91, 4.06], [2.83, 8.13, 8.83]], "O": [[6.48, 3.22, 4.06], [3.86, 5.03, 2.03], [3.7, 1.28, 7.43], [0.86, 1.41, 5.45], [3.82, 6.85, 10.34], [10.08, 3.64, 10.85], [8.51, 1.32, 9.43], [9.06, 6.52, 10.84], [4.89, 3.37, 9.55], [8.82, 5.13, 2.54], [10.12, 9.61, 9.49], [9.7, 3.05, 7.17], [5.7, 8.77, 0.7], [2.93, 10.69, 2.21], [8.75, 8.51, 2.52], [7.36, 2.75, 0.8], [2.78, 1.24, 10.64], [0.4, 8.57, 1.48], [7.79, 0.15, 3.83], [4.69, 8.86, 8.27], [7.65, 8.34, 9.04], [5.6, 0.5, 2.08], [10.0, 8.07, 7.05], [3.03, 7.66, 2.34], [4.29, 7.21, 5.74], [2.72, 9.36, 10.42], [1.28, 3.0, 2.39], [6.13, 5.87, 0.46], [6.94, 8.28, 6.01], [0.83, 5.83, 1.65], [9.01, 0.11, 6.33], [5.24, 4.23, 6.13], [8.16, 5.39, 5.92], [5.81, 6.27, 8.07], [10.34, 5.48, 8.11], [10.8, 10.33, 3.44], [5.85, 0.3, 9.73], [2.11, 3.77, 7.45], [8.43, 10.67, 0.98], [0.79, 0.91, 8.27], [6.01, 5.96, 3.49], [0.15, 0.53, 0.87], [0.27, 4.34, 4.67], [2.47, 6.62, 7.52], [1.18, 7.46, 4.35], [2.78, 9.89, 4.94], [2.21, 4.27, 10.13], [9.3, 2.17, 2.86], [6.68, 2.31, 7.47], [1.77, 9.41, 7.46], [7.71, 4.14, 9.29], [3.85, 2.0, 4.33], [3.06, 4.69, 4.61], [5.44, 8.91, 3.42], [1.05, 7.2, 9.61], [5.56, 0.04, 5.86]], "Zn": [[1.86, 1.34, 1.61], [8.47, 1.62, 7.47], [10.11, 4.8, 6.26], [10.25, 3.85, 3.03], [5.85, 7.47, 4.57], [0.66, 2.48, 7.14], [2.33, 0.26, 6.48], [8.52, 7.22, 6.37], [0.98, 4.1, 0.71]]}}, "density": {"method": "The volume that VASP's r²SCAN+rVV10 gave after the learned potential's quench.", "known_error": "It was 4% from the measured density (root mean square) in 45 oxide glasses and dense films.", "g_per_cm3": 5.94}, "thermal_conductivity": {"method": "Calculated by the harmonic theory of Allen and Feldman, in r²SCAN+rVV10 without spin, by our plane-wave PAW DFT code. That relaxed the cell's atoms again at its volume, to 0.003 eV/Å, and found its force constants by perturbation theory, at 500 eV and Γ. They were interpolated to 4×4×4 wavevectors, with the long-ranged forces of the Born charges. A mode's diffusivity sums its couplings to the others by the heat flux, and we gave that sum's delta function a Gaussian's standard deviation of 1.1 meV, which is four spacings of the lower half of the modes. The modes have Bose–Einstein statistics, and the structure is frozen at every temperature. Anharmonicity, the long free paths of sound waves, any electrons' heat and a film's interfaces are left out.", "known_error": "It usually reads low, and it failed its check on films. For about 55 bulk oxide glasses at room temperature, it gave a median 0.8 of the measured value, and 0.65 to 1.1 for eight in ten. About a quarter of those were measured as diffusivities, which we multiplied by our own heat capacities. For 19 oxide and nitride films the median was 0.8 too, but that range was 0.5 to 1.6, and it predicted the changes between one laboratory's films no better than assuming none. In–Zn and In–Ga–Zn oxides read 0.45 to 0.75, and no oxide of Hf or Zr could be checked. Other temperatures are nearly unchecked, and the cold values can be much lower still, as Si₃N₄'s was at 100 K.", "at_300_k_w_per_m_k": 0.769, "along_x_y_and_z_at_300_k_w_per_m_k": [0.749, 0.819, 0.738], "by_temperature_w_per_m_k": {"100 K": 0.427, "150 K": 0.564, "200 K": 0.659, "250 K": 0.724, "300 K": 0.769, "400 K": 0.822, "500 K": 0.85, "600 K": 0.867}}, "dielectric_response": {"method": "Perturbation theory in r²SCAN+rVV10 by our DFT code, on a shifted 2×2×2 mesh, with the ions' part from the harmonic modes at Γ. One soft mode can dominate that part in a cell.", "known_error": "These weren't themselves checked against measurements. In 356 oxide cells both constants were a median 2% above those of a method in VASP, whose static constant erred by about 25% against measured oxides. That one was 1.6 to 1.8 times too high for five of nine films with much La or Zr, and only 0.4 to 0.6 of the four highest measured constants, those of Nb₂O₅, SrTa₂O₆, LaLuO₃ and a bismuth borate.", "electronic_dielectric_constant": 4.11, "static_dielectric_constant": 12.0, "mean_born_charges_e": {"Ga": 2.78, "In": 3.17, "Mg": 2.05, "O": -2.08, "Zn": 2.05}}, "notes_on_the_results": {"remarks": ["1 of the 6 melts showed Bragg peaks at first, and ended amorphous only when cooled again, faster."]}, "run_times": ["r²SCAN+rVV10 relaxation, perturbation theory with a field and Allen–Feldman sums in our DFT code (99 atoms): 598 s on 16 vCPUs (AMD EPYC)."]}